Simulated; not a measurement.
{"formula": "CaY5Ag4", "space_group": "P4/mmm", "property": "electric field gradients and quadrupole couplings", "method": {"name": "r²SCAN", "program": "dft", "known_error": "In our tests on 74 crystals, 83 quadrupole couplings of various elements lay typically 10% from the measured ones, and within 25% four times in five, though small ones can be far off."}, "notes": ["The gradients are for atoms at rest. Vzz is the tensor's principal value of largest size. A coupling is the size of eQVzz/h, for the isotope's tabulated quadrupole moment Q (Stone, IAEA, INDC(NDS)-0833, 2021). A site's number counts its element's sites in the structure's order."], "structure": {"cell": {"a": 3.632, "c": 20.246}, "sites": [["Ca", "1a", 0, 0, 0], ["Y", "1d", 0.5, 0.5, 0.5], ["Y", "2h", 0.5, 0.5, 0.1449], ["Y", "2h", 0.5, 0.5, 0.3211], ["Ag", "2g", 0, 0, 0.2301], ["Ag", "2g", 0, 0, 0.4112]], "relaxed_in": "r²SCAN", "starting_structure": "a calculated one from the Alexandria database"}, "values": {"sites": {"Ca": {"Vzz_1e21_V_per_m2": -1.24, "asymmetry": 0.0, "Vzz_axis": "along c", "isotope": "43Ca", "quadrupole_coupling_size_MHz": 1.23, "highest_NQR_line_MHz": 0.263}, "Y1": {"Vzz_1e21_V_per_m2": 0.49, "asymmetry": 0.0}, "Y2": {"Vzz_1e21_V_per_m2": -0.08, "asymmetry": 0.0}, "Y3": {"Vzz_1e21_V_per_m2": null}, "Ag1": {"Vzz_1e21_V_per_m2": 0.62, "asymmetry": 0.0}, "Ag2": {"Vzz_1e21_V_per_m2": null}}}, "ground_state": {"method": "r²SCAN", "program": "dft", "energy_above_hull_meV_per_atom": 41, "magnetic_order": "none"}, "notes_on_the_results": {"notes": ["In 10²¹ V/m², Vzz comes out as +0.02 (asymmetry 0.00) at Y3 and −0.19 (asymmetry 0.00) at Ag2. That isn't given as a value, since it changes much with the k-points.", "At Y1, Y2 and Ag1, a coarser mesh of k-points may change the gradient by up to a quarter, or by 0.04 × 10²¹ V/m² where it is small."]}, "run_times": {"this_property": ["r²SCAN single point with electric field gradients (10 atoms, 1,536 k-points): 10 s on 16 vCPUs (AMD EPYC).", "r²SCAN single point with electric field gradients (10 atoms, 676 k-points): 26 s on 4 vCPUs (AMD EPYC).", "Together these used 4.4 vCPU-minutes."]}}